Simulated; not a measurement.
{"formula": "Cu7Ag", "space_group": "Fm-3m", "property": "dilute substitutional solute", "of": {"solute": "Bi"}, "method": {"name": "r²SCAN supercell, relaxed in a fixed cell and corrected for its strain", "program": "dft", "known_error": "In pure non-magnetic metals, plain r²SCAN missed 22 measured heats of solution by 0.13 eV on average and up to 0.5, 32 changes of volume by 0.6 Å³ and up to 3.8, with transition metals' the worst, and 18 bindings with a vacancy by 0.07 eV and up to 0.2, and all three heats at saturation were 0.3 to 0.7 eV too high; no compound was checked."}, "notes": ["One atom of Bi took the place of one of Cu or Ag in a supercell of 64 atoms that repeats every 10.3 Å, and the atoms were relaxed in the fixed cell. Each of three unlike sites was calculated.", "No site between the atoms was calculated. Each relaxation kept its starting symmetry, so a lower form with less would have been missed. Zero-point motion and the entropy of vibrations are left out.", "An element's sites are numbered in the order in which the structure lists them."], "caution": "Some of these results are doubtful; see the notes after them.", "values": {"replaces": "Cu", "site": ["Cu", "4a", 0, 0, 0], "heat_of_solution_from_its_element_eV": 1.14, "chemical_potential_of_the_replaced_atom_for_that_heat_from_its_element_eV": 0.0, "heat_of_solution_at_saturation_eV": 1.14, "change_of_volume_Å3_per_solute_atom": 15.8}, "structure": {"cell": {"a": 7.315}, "sites": [["Cu", "4a", 0, 0, 0], ["Cu", "24d", 0, 0.25, 0.25], ["Ag", "4b", 0.5, 0.5, 0.5]], "relaxed_in": "r²SCAN", "starting_structure": "an ordered model of a disordered alloy, made by putting other elements into a structure from the Materials Project or the Crystallography Open Database and relaxing it with the learned potential PET-OMat"}, "ground_state": {"method": "r²SCAN", "program": "dft", "energy_above_hull_meV_per_atom": 71, "magnetic_order": "none"}, "notes_on_the_results": {"notes": ["Its heat of solution on Cu1 is 1.14 eV, counted from rhombohedral Bi (space group R-3m). That is for the growth of the host that favours the solute most, with a chemical potential, counted from the element at 0 K, of 0.00 eV for Cu, in equilibrium with elemental Ag. It would be 1.47 eV on Ag and 1.70 eV on Cu2, in the growth that favours each. None of the compounds of Bi that were calculated would form first in that growth, so the heat at saturation is the same. The higher that is, the less dissolves. The host lies 71 meV per atom above its competing phases, which set the chemical potentials. Its own atoms' are on average that much higher, and one element's may be several times that, which would shift the heats.", "Relaxing moves the nearest atoms: 12 Cu by 0.14 Å outwards on average. By the cell's stress and the host's bulk modulus, each atom of Bi would swell the crystal by 15.8 Å³, or 129% of a mean atom's volume. For the fixed cell's strain, 0.10 eV has been taken off its energy there. For so large a misfit, larger cells changed the heats by up to 0.2 eV in our tests. No moment was put on the solute.", "The remaining notes are on the crystal's structure and ground state.", "Another structure of this formula, one from OQMD in space group Pmmm, lies 20 meV per atom below the crystal."]}, "run_times": {"this_property": ["Choice of a supercell: 3 s on 16 vCPUs (AMD EPYC).", "r²SCAN single point, 3 runs (8 atoms, 12×12×12 k-mesh): 7 to 14 s each on 4 vCPUs (AMD EPYC), summing to 35 s.", "r²SCAN single point, 6 runs (64 atoms): from 39 s (3×3×3 k-mesh, spin-polarised) to 2.4 min (6×6×6 k-mesh) on 16 vCPUs (AMD EPYC), summing to 6.4 min.", "r²SCAN relaxation in a fixed cell, 6 runs (64 atoms, 3×3×3 k-mesh): from 25 s (4 steps) to 54 s (5 steps) on 16 vCPUs, summing to 3.5 min.", "Together these used 2.7 vCPU-hours.", "Its runs, timed or not, include those on the perfect crystal, but not any shared ones behind its elements' energies and its competing phases."]}}